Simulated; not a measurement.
{"molecule": "ZnCl2", "what": "The cross section and rate for the ionisation of zinc dichloride by electrons, with its polarisability, in the gas", "formula": "Cl2Zn", "about": "Each species is calculated as one molecule in vacuum, in its lowest form found. Molecules are chosen to fill series, and some have never been made.", "series": ["The ions of MCl2, in the gas", "The ions of ZnClX, in the gas", "The ions of ZnX2, in the gas", "The ions of ZnCp₂₋ₙClₙ, in the gas", "The ions of Zn(allyl)₂₋ₙClₙ, in the gas", "The ions of ZnH₂₋ₙClₙ, in the gas", "The ions of ZnMe₂₋ₙClₙ, in the gas", "The ions of ZnEt₂₋ₙClₙ, in the gas", "The ions of ZnF₂₋ₙClₙ, in the gas", "The ions of ZnCl₂₋ₙBrₙ, in the gas", "The ions of ZnCl₂₋ₙIₙ, in the gas", "The ions of ZnCl₂₋ₙ(NH2)ₙ, in the gas", "The ions of ZnCl₂₋ₙ(NMe2)ₙ, in the gas", "The ions of ZnCl₂₋ₙ(NEtMe)ₙ, in the gas", "The ions of ZnCl₂₋ₙ(NEt2)ₙ, in the gas", "The ions of ZnCl₂₋ₙ(OH)ₙ, in the gas", "The ions of ZnCl₂₋ₙ(OMe)ₙ, in the gas", "The ions of ZnCl₂₋ₙ(OEt)ₙ, in the gas", "The ions of ZnCl₂₋ₙ(OiPr)ₙ, in the gas", "The ions of ZnCl₂₋ₙ(OtBu)ₙ, in the gas", "The ions of ZnCl₂₋ₙ(O2CH)ₙ, in the gas", "The ions of ZnCl₂₋ₙ(OAc)ₙ, in the gas", "The ions of ZnCl₂₋ₙ(acac)ₙ, in the gas", "The ions of ZnCl₂₋ₙ(Me-amd)ₙ, in the gas", "The ions of ZnCl₂₋ₙ(dmae)ₙ, in the gas", "The ions of ZnCl₂₋ₙ(dmp)ₙ, in the gas"], "method": {"structure": "The lowest form found of the neutral, a singlet, from starts that the learned potential OrbMol-v2 proposed. It was relaxed in ωB97X-D3(BJ), in PySCF.", "cross_section": "The binary-encounter-Bethe (BEB) model of Kim and Rudd (Phys. Rev. A 50, 3954), a formula with no fitted constant, on the binding and kinetic energies of Hartree–Fock orbitals from PySCF 2.15.1. Those are in def2-TZVP. The level with the largest share (95%) of the orbital that ωB97X-D3(BJ)'s ion lacks is moved to ωB97M-V's vertical ionisation energy, as is any that lies above that, and the others keep Hartree–Fock's energies, which are often too deep. The rates depend strongly on those levels, so they're rougher than the peak. It's the total over all the ions that a collision gives, but leaves out excitation followed by autoionisation. Orbitals of like energies are listed together. Atoms beyond Ne have that basis uncontracted, and SBKJC core potentials, after Huo and Kim (Chem. Phys. Lett. 319, 576). Ionisation from those cores is left out.", "on_G₀W₀'s_levels": "The same sum, on ωB97X-D3(BJ)'s orbitals in that basis, with their binding energies from PySCF's G₀W₀ (density-fitted, by analytic continuation), and with no level moved. Each estimates a band of the photoelectron spectrum, without spin–orbit coupling, though beyond about 20 eV a real band often breaks up into satellites. Levels that DFT puts deeper than 40 eV only keep DFT's energies, and are marked so. A level's make-up is Löwdin's, in the free atoms' orbitals.", "dipole_and_polarisability": "ωB97M-V without its VV10 term, in PySCF, with all electrons in x2c-TZVPPall and diffuse functions. The polarisability is the electronic part alone, from the dipole in small static fields."}, "checks_against_measurements": ["On 13 measured peak cross sections of main-group molecules (etchants, CO2 and halides of Si, Ga, Ge and Sn), BEB on Hartree–Fock's levels is off by a mean of 1.54 Å² (20.6%), and it misses the limits that were set beforehand (20% in values, 50% in their differences, and 85% of those with the right sign). Its mean signed error is -9.8%, and its largest is 3.71 Å². Its differences between related molecules are 38% off, and 10 of the 11 that are clearly not zero have the right sign. On those 13, BEB on G₀W₀'s levels is off by 22.7%, and misses the limits too. On 7 more (alcohols, oxides of nitrogen and C2H2), which are too few to judge, the two are off by 12.5% and 20.6%, or 16.1% and 19.5% with a rough value for SiMe4.", "The rates, and the cross sections away from the peak, aren't checked.", "On 240 measured photoelectron bands up to 20 eV, of 50 small closed-shell molecules with no metal (matched in order), G₀W₀ is off by a mean of 0.24 eV (1.6%) and at most 1.0 eV, which passes the limit of 3% that was set beforehand. On 58 measured first bands of closed shells, many with heavy atoms, G₀W₀ is off by a mean of 0.15 eV (1.3%) and at most 0.5 eV, which passes the limit of 3% that was set beforehand. Radicals' aren't checked.", "On 16 measured polarisabilities (of hydrides, halides, three metallocenes and OsO4), ωB97M-V is off by a mean of 0.31 Å³ (3.6%), which passes the limit of 6% that was set beforehand, as do its trends. It had no case like this one, so this counts as unchecked."], "vertical_ionisation_energy_eV": {"ωB97M-V": 11.76, "PBE0-D3(BJ)": 11.31, "r²SCAN-D4": 11.08, "B2GP-PLYP-D3(BJ)": 11.59, "CCSD(T)": 11.8}, "Hartree–Fock_orbitals_[binding_eV,kinetic_eV,electrons]": [[12.4, 29.2, 4, "moved to the ionisation energy"], [12.8, 21.9, 4], [13.6, 25.1, 2], [14.5, 34.0, 2], [23.2, 271.0, 2], [23.7, 300.5, 8], [29.1, 15.1, 2], [29.6, 28.6, 2], [108.2, 151.1, 6], [160.5, 79.1, 2]], "BEB_cross_section_Å²": {"12 eV": 0.0438, "15 eV": 1.13, "20 eV": 3.31, "30 eV": 6.03, "50 eV": 8.33, "70 eV": 8.81, "100 eV": 8.58, "200 eV": 6.95, "500 eV": 4.28, "1000 eV": 2.69}, "its_peak": {"eV": 74, "Å²": 8.82}, "BEB_rate_coefficient_for_Maxwellian_electrons_m³_per_s": {"kT = 2 eV": {"value": 1.4e-16, "with_the_methods'_highest_and_lowest_ionisation_energies": [1.4e-16, 1.8e-16]}, "kT = 3 eV": {"value": 1.5e-15, "with_the_methods'_highest_and_lowest_ionisation_energies": [1.4e-15, 1.7e-15]}, "kT = 5 eV": {"value": 1.1e-14, "with_the_methods'_highest_and_lowest_ionisation_energies": [1.1e-14, 1.2e-14]}, "kT = 10 eV": {"value": 6e-14, "with_the_methods'_highest_and_lowest_ionisation_energies": [6e-14, 6.4e-14]}}, "on_G₀W₀'s_levels": {"G₀W₀_levels_[binding_eV,kinetic_eV,electrons,make-up]": [[11.9, 35.6, 4, "97% Cl 3p"], [12.3, 22.1, 4, "98% Cl 3p"], [13.1, 25.6, 2, "97% Cl 3p"], [14.0, 49.0, 2, "64% Cl 3p, 23% Zn 4s"], [18.8, 261.4, 2, "86% Zn 3d"], [19.0, 299.7, 8, "99% Zn 3d"], [24.8, 15.4, 2, "99% Cl 3s"], [25.4, 22.0, 2, "85% Cl 3s"], [92.4, 150.4, 6, "100% Zn 3p", "DFT's"], [139.6, 78.7, 2, "100% Zn 3s", "DFT's"]], "BEB_cross_section_Å²": {"12 eV": 0.0195, "15 eV": 1.23, "20 eV": 3.39, "30 eV": 6.37, "50 eV": 8.83, "70 eV": 9.37, "100 eV": 9.18, "200 eV": 7.54, "500 eV": 4.7, "1000 eV": 2.97}, "its_peak": {"eV": 76, "Å²": 9.39}, "BEB_rate_coefficient_for_Maxwellian_electrons_m³_per_s": {"kT = 2 eV": 1.5e-16, "kT = 3 eV": 1.5e-15, "kT = 5 eV": 1.1e-14, "kT = 10 eV": 6.3e-14}, "agreement": "Its first level, at 11.88 eV, is 1% above ωB97M-V's vertical ionisation energy without its spin–orbit shift. Its peak is 6% above that on Hartree–Fock's levels, and its rate at kT = 3 eV is 5% above theirs."}, "in_ωB97M-V": {"dipole_moment_D": 0.01, "mean_polarisability_Å³": 7.6}, "atoms_in_ωB97X-D3(BJ)_Å": "Zn 0.000 0.000 0.000; Cl 1.948 -0.179 0.716; Cl -1.949 0.176 -0.715", "run_times": ["ωB97X-D3(BJ) relaxations of a neutral species, with its vibrations, and its single points in four functionals and with spin–orbit coupling, and its ions at that structure, its Hartree–Fock orbitals and its dipole in small fields, in PySCF (3 atoms): 125 s on 4 vCPUs (AMD EPYC).", "ωB97X-D3(BJ) single points of a neutral and its cation, with the neutral's Hartree–Fock orbitals and G0W0 levels, in PySCF (3 atoms): 30 s on 4 vCPUs (Intel Xeon)."]}